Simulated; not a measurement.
{"formula": "CrPd6Au5", "space_group": "P2/m", "property": "altermagnetism and spin splitting", "method": {"name": "r²SCAN", "program": "dft", "known_error": "Its classing of a given order agreed with a second analysis for all 137 antiferromagnets in our tests, so it is as sure as the calculated order and structure."}, "notes": ["In the calculated order, spins are opposed in all of the Cr–Cr pairs at 4.84 Å and in none at 5.72 Å. The real crystal's pattern can be another.", "The values leave out spin–orbit coupling.", "The remaining notes are on the crystal's structure and ground state.", "r²SCAN puts the magnetic metals Cr, Fe and Co too low in energy beside many of their compounds, so one that has been made can seem unstable, most of all where that element is among its competing phases.", "r²SCAN can give a metal moments that are too large, or that the real one lacks, and can choose the wrong order."], "caution": "The crystal's structure or ground state is in some doubt; see the notes after the results.", "values": {"is_altermagnet": false, "largest_spin_moment_within_a_sphere_μB": 3.49}, "structure": {"cell": {"a": 4.842, "b": 5.717, "c": 6.915, "beta": 91.81}, "sites": [["Cr", "1a", 0, 0, 0], ["Pd", "2j", 0.5, 0.245, 0], ["Pd", "4o", 0.1633, 0.2467, 0.3281], ["Au", "1b", 0, 0.5, 0], ["Au", "2m", 0.332, 0, 0.6683], ["Au", "2n", 0.3355, 0.5, 0.667]], "relaxed_in": "r²SCAN", "starting_structure": "a calculated one from the Alexandria database"}, "ground_state": {"method": "r²SCAN", "program": "dft", "energy_above_hull_meV_per_atom": 15, "magnetic_order": "antiferromagnetic"}, "notes_on_the_results": {"notes": ["It isn't an altermagnet, since a translation takes one spin's atoms to the other's, which makes the two spins' bands the same at every k-point. None of the orders that were searched is one.", "The remaining notes are on the crystal's structure and ground state.", "Another structure of this formula, one built by analogy with a form of Pd₆Au₅Ge, in space group Immm, lies 6 meV per atom below the crystal."]}}